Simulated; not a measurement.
{"formula": "AgIn3As2Te2", "space_group": "P-4m2", "property": "relaxed structure and formation energy", "method": {"name": "r²SCAN+rVV10", "program": "dft", "known_error": "On compounds with a large volume per atom in our tests, it missed measured formation enthalpies by 0.06 eV per atom and volumes by 1.7% on average. Its competing phases and elements may have used any of our builds. Put on one zero, their energies agreed within 0.13 meV per atom in nine of ten, but about one magnetic run in fifty ended in another state."}, "notes": ["A learned potential took the relaxation's first steps, and DFT finished it. No distortion of lower symmetry was looked for, except any that an order of spins or orbitals brings, so the crystal may be unstable against one.", "The values with spin–orbit coupling rest on a further run, with no atom moved. All the others leave it out.", "The hull is built from a list of measured and predicted phases of these elements, in the same method. Most of those were relaxed by a learned potential and then loosely by DFT, which in a few left the potential's cell as it was.", "In our tests the cohesive energies of 22 transition metals missed by 0.4 eV per atom on average, and a compound carries its elements' errors in proportion.", "A label such as In1 counts that element's sites, in the structure's order.", "The formation energy is relative to fcc Ag, fcc In, grey As and trigonal Te.", "Our list of phases has no other structure of this formula, so none was compared.", "r²SCAN+rVV10 puts Cu's and Ag's filled d levels too high, so such a compound's gap is typically 0.6 to 1.1 eV too narrow, and can close."], "caution": "Some of these results are doubtful; see the notes after them.", "structure": {"cell": {"a": 4.389, "c": 12.742}, "sites": [["Ag", "1a", 0, 0, 0], ["In", "1d", 0, 0, 0.5], ["In", "2f", 0.5, 0.5, 0.2669], ["As", "2g", 0, 0.5, 0.3833], ["Te", "2g", 0, 0.5, 0.8693]], "relaxed_in": "r²SCAN+rVV10", "before_relaxation": {"source": "a calculated one, made by putting other elements into a structure from the Materials Project or the Crystallography Open Database and relaxing it with the learned potential PET-OMat", "space_group": "P-4m2", "cell": {"a": 4.468, "c": 12.915}, "sites": [["Ag", "1a", 0, 0, 0], ["In", "1d", 0, 0, 0.5], ["In", "2f", 0.5, 0.5, 0.2662], ["As", "2g", 0, 0.5, 0.3826], ["Te", "2g", 0, 0.5, 0.8704]]}}, "values": {"formation_energy_eV_per_atom": -0.333, "energy_above_hull_meV_per_atom": 10, "cohesive_energy_eV_per_atom": 3.11, "band_gap_eV": 0.0, "states_at_fermi_level_per_eV_per_atom": 0.002, "unenhanced_sommerfeld_coefficient_mJ_per_K2_per_mol_of_atoms": 0.004, "density_g_per_cm3": 5.8, "volume_Å3_per_atom": 30.68, "magnetic_order": "none", "formation_energy_with_spin_orbit_eV_per_atom": -0.331, "band_gap_with_spin_orbit_eV": 0.0, "states_at_fermi_level_with_spin_orbit_per_eV_per_atom": 0.0, "dimensions_of_bonding": 3, "is_polar": false, "nearest_neighbours_Å": {"In–As": 2.65, "Ag–Te": 2.75}, "neighbours": {"Ag": "4 Te at 2.75 Å [AgTe₄ tetrahedron]", "In1": "4 As at 2.65 Å [InAs₄ tetrahedron]", "In2": "2 As at 2.65 Å and 2 Te at 2.80 Å [InAs₂Te₂ tetrahedron, angles 103 to 112°]", "As": "4 In at 2.65 Å", "Te": "2 Ag at 2.75 Å and 2 In at 2.80 Å"}, "lowest_mixture_of_other_formulas": [{"formula": "InAs", "space_group": "F-43m", "share_of_atoms": 0.5, "formation_energy_eV_per_atom": -0.36, "structure_is_from": "the Materials Project"}, {"formula": "AgInTe2", "space_group": "I-42d", "share_of_atoms": 0.5, "formation_energy_eV_per_atom": -0.325, "structure_is_from": "the Materials Project"}], "energy_above_that_mixture_meV_per_atom": 10}, "notes_on_the_results": {"notes": ["The states at the Fermi level are averaged over about 0.1 eV. The mesh of k-points doesn't resolve so few, so they and the Sommerfeld coefficient are only rough.", "Through its 4 Te, Ag shares corners with 4 Ag (Ag–Te–Ag 106°) and 8 In. Through its 4 As, In1 shares corners with 12 In (In–As–In 108 to 112°). Through its 2 As and 2 Te, In2 shares corners with 4 Ag and 8 In (In–As/Te–In 103 to 112°).", "No moments survive from a start with parallel spins.", "Any gap is under 0.05 eV, as the valence and conduction bands touch or nearly do. They are at most 0.04 eV apart.", "With spin–orbit coupling it has no gap, as the valence and conduction bands touch."]}, "run_times": {"relaxation_and_ground_state": ["The learned potential PET-MAD, first guess at the structure, which DFT may not use (8 atoms): 12 s on 4 vCPUs (AMD EPYC).", "r²SCAN+rVV10 single point, 4 runs (8 atoms): from 15 s (36 k-points, spin-polarised) to 31 s (384 k-points) on 4 vCPUs (Intel Xeon), summing to 85 s.", "r²SCAN+rVV10 relaxation (8 atoms, 144 k-points, 6 steps): 22 s on 4 vCPUs (AMD EPYC 9R45).", "r²SCAN+rVV10 single point with band energies, 2 runs (8 atoms, 243 k-points): 21 s (bands at 3 k-points) and 23 s (bands at 111 k-points) on 4 vCPUs.", "r²SCAN+rVV10 single point with band energies (8 atoms, 243 k-points, bands at 313 k-points): 14 s on 16 vCPUs (AMD EPYC).", "r²SCAN+rVV10 single point with density of states (8 atoms, 147 k-points, 1,176-point k-mesh for the density of states): 31 s on 4 vCPUs (AMD EPYC 9R45).", "r²SCAN+rVV10+SOC single point with density of states (8 atoms, 147 k-points, 1,176-point k-mesh for the density of states): 9 s on one H100 GPU.", "r²SCAN+rVV10+SOC single point with band energies, 2 runs (8 atoms, 147 k-points): 43 s (bands at 10 k-points) and 73 s (with a search for the band edges over many further k-points) on 4 vCPUs (Intel Xeon 6975P-C).", "Together these used 24 vCPU-minutes and 9 s of an H100."]}}